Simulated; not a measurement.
{"property": "how strain changes a hop's barrier", "host": "fluorite-type CaF2", "formula": "CaF2", "defect": "Sc on a site of Ca paired with a vacancy of Ca", "symbol": "Sc_Ca–v_Ca", "method": "Plane-wave PAW DFT, in a supercell of 120 sites with one k-point away from Γ, Gaussian smearing of 0.01 eV and no symmetry, at 0 K and without vibrations, dispersion or spin–orbit coupling. The starts are the lowest form and the highest saddle of the lowest path for long-range travel that a search with elastic bands had found in r²SCAN, without strain and with an older build. That path keeps the vacancy within 5.5 Å of the guest. r²SCAN relaxed the atoms to 0.005 eV/Å without strain, and to 0.01 at each strain of the series. The saddle, to twice those forces, came from a minimum-mode search that tested its curvature and order once but not its ends, and was mostly followed by relaxations across that mode and our own Newton steps along it. HSE06 and PBEsol each moved the atoms again, without strain. Each method has its own lattice and elastic constants, and its cutoff's middle is 570 eV in r²SCAN, 510 eV in HSE06 and 510 eV in PBEsol. Each relaxed cell was searched for lower electronic states. A strained one starts from the unstrained structure and magnetic order, so another form may come lower under strain. Dipoles come from the stress less the perfect supercell's, averaged over the defect's own symmetry. Charged formation energies have Kumagai and Oba's correction, with r²SCAN's static permittivity and its slope in the strain. Their dipoles take the band edge's own slope, in place of the program's estimated offset. A barrier is a plain difference of energies.", "known_error": "This kind missed its check against measurements. The main methods missed five measured migration volumes, all small, by 93% of their mean size on average. Only one was in a host with a gap, germanium, where r²SCAN has the right sign but over twice the size. No saddle's anisotropy was checked. A migration volume can depend on the supercell's size, mostly in oxides and Ge. In r²SCAN a larger supercell changed 13 of 77 migration volumes by over 10% and 0.5 Å³, with a median of 19% among those. Ten of them were among the 32 in oxides, and two among the five in Ge.", "definitions": "Strain and stress are positive in tension. The conventional cell's a lies along x and its b in the plane of x and y, and tensors are listed as xx, yy, zz, yz, xz and xy. The elastic dipole is minus the formation energy's slope in the strain, with the atoms' chemical potentials fixed. The relaxation volume is that energy's slope in the pressure, where 1 Å³ is 6.24 meV/GPa. It's the crystal's change of volume at a fixed number of sites. An atom's listed neighbours are only its nearest, and may leave out bonds that are over about a tenth longer. So these volumes and the series leave out the new site that a vacancy's atom may take elsewhere, which its formation volume and enthalpy would include. A charged defect's values depend on where its electrons go, and have the Fermi level tied to the valence band's top unless they name the conduction band. Where a strain splits either edge, dipoles and slopes take its mean. The barrier is the saddle's energy over the lowest form's, which needn't lie beside it, and leaves out the defect's formation. The migration dipole is the saddle's less the mean over the lowest form's orientations, and a positive migration volume means that pressure raises the barrier. Under biaxial strain the crystal is a film on the named plane with a free face, and under uniaxial stress a bar along the named direction with free sides, both by linear elasticity. Slopes are for the printed orientation under each equivalent plane or direction. The series takes at each sign the one that lowers the energy most, as if the defect could turn, and does so for the form and the saddle separately, so it gives the easiest copy of this hop, which needn't be enough for long-range travel. The barrier's slopes hold only while a strain splits the lowest form's orientations by less than kT.", "notes": ["This charge needn't be the stable one at a given Fermi level.", "The series changes the barrier by more than the margin at which the search met another form. No such rival was strained, so at the larger strains this needn't be the barrier to travel."], "host_crystal": {"space_group": "Fm-3m", "a_b_c_Å": {"r²SCAN": [5.438, 5.438, 5.438], "HSE06": [5.468, 5.468, 5.468], "PBEsol": [5.42, 5.42, 5.42]}, "volume_per_atom_Å3": {"r²SCAN": 13.4, "HSE06": 13.62, "PBEsol": 13.27}, "bulk_modulus_GPa": {"r²SCAN": 89, "HSE06": 83, "PBEsol": 86}, "elastic_constants_in_r²SCAN_GPa": {"C11": 172, "C12": 48, "C44": 35}, "band_gap_eV": {"r²SCAN": 8.03, "HSE06": 9.34, "PBEsol": 7.24}, "gap_under_pressure_meV_per_GPa": {"r²SCAN": 67.1, "HSE06": 76.0, "PBEsol": 67.5}}, "lowest_form": {"charge": -1, "net_spin_μB": 0, "structure_in_r²SCAN": {"point_group_within_0.1_Å": "mm2", "in_words": "One Sc has 2 F at 2.04 to 2.05 Å and 6 F at 2.22 to 2.23 Å, and lies on a site of Ca, which in the perfect crystal has 8 neighbours at a mean 2.35 Å. A site of Ca, which in the perfect crystal has 8 neighbours at a mean 2.35 Å, is empty, with 8 F at 2.56 to 2.62 Å from its middle. The host's other largest moves are F by 0.34 Å and F by 0.33 Å.", "nearest_atoms_Å": ["Sc -1.35 -1.34 0.00", "F -0.25 -0.24 -1.32", "F -0.25 -0.24 1.33", "F -2.64 -2.63 -1.28", "F -2.65 -2.63 1.26", "F -2.72 -0.10 1.25", "F -2.72 -0.10 -1.25", "F -0.11 -2.70 1.25", "F -0.10 -2.70 -1.25", "F 2.82 -0.14 -1.49", "F 2.82 -0.15 1.49", "F -0.14 2.83 1.49", "F -0.14 2.83 -1.48", "F 2.85 2.85 1.49", "F 2.85 2.85 -1.51"]}, "Bader_charges_and_volumes_in_r²SCAN": "Sc +2.29 e and 8.5 Å³; the perfect host's Ca +1.69 e and 11.3 Å³; the perfect host's F -0.85 e and 14.4 Å³", "elastic_dipole_eV": {"r²SCAN": [1.5, 1.5, -0.6, 0.0, 0.0, 0.2], "HSE06": [2.0, 2.0, -0.3, 0.0, 0.0, 0.2], "PBEsol": [1.7, 1.7, -0.4, 0.0, 0.0, 0.2]}, "relaxation_volume_Å3": {"r²SCAN": 1.4, "HSE06": 2.4, "PBEsol": 1.9}, "relaxation_volume_with_the_Fermi_level_at_the_conduction_band_Å3": {"r²SCAN": -9.3, "HSE06": -9.8, "PBEsol": -8.9}}, "saddle": {"charge": -1, "net_spin_μB": 0, "structure_in_r²SCAN": {"point_group_within_0.1_Å": "1", "in_words": "One Sc lies between the sites, with 5 F at 1.90 to 2.08 Å. A site of Ca, which in the perfect crystal has 8 neighbours at a mean 2.35 Å, is empty, with 8 F at 2.24 to 2.71 Å from its middle. A site of Ca, which in the perfect crystal has 8 neighbours at a mean 2.35 Å, is empty, with 1 F at 2.18 Å, 1 F at 2.38 Å and 6 F at 2.54 to 2.72 Å from its middle. The host's other largest moves are F by 0.84 Å, F by 0.40 Å, F by 0.35 Å and F by 0.34 Å.", "nearest_atoms_Å": ["Sc 0.29 -0.60 0.01", "F -0.50 0.21 1.53", "F -0.07 0.41 -1.58", "F 1.97 -0.14 0.97", "F 0.06 -2.16 -1.29", "F 0.07 -2.26 1.25", "F -2.88 -2.49 -1.47", "F -2.90 -2.48 1.48", "F -2.90 0.43 -1.44", "F 2.71 3.07 1.48", "F -0.28 3.10 1.49", "F 2.70 3.14 -1.47", "F 2.58 0.07 -1.51", "F -0.29 3.16 -1.51", "F -3.09 0.50 1.55"]}, "Bader_charges_and_volumes_in_r²SCAN": "Sc +2.22 e and 9.3 Å³", "elastic_dipole_eV": {"r²SCAN": [10.0, 10.9, 15.4, 0.3, -0.1, -3.7], "HSE06": [11.5, 12.2, 16.3, 0.2, 0.0, -3.5], "PBEsol": [10.6, 11.3, 15.4, 0.2, -0.1, -3.4]}, "relaxation_volume_Å3": {"r²SCAN": 21.7, "HSE06": 25.6, "PBEsol": 23.0}, "relaxation_volume_with_the_Fermi_level_at_the_conduction_band_Å3": {"r²SCAN": 10.9, "HSE06": 13.4, "PBEsol": 12.2}}, "hop": {"largest_moves_between_its_ends": "Sc by (2.1, 0.6, 0.0) Å", "barrier_eV": {"r²SCAN": 2.26, "HSE06": 1.99, "PBEsol": 2.02}, "migration_dipole_eV": {"r²SCAN": [9.2, 10.1, 14.7, 0.3, -0.1, -3.7], "HSE06": [10.3, 10.9, 15.0, 0.2, 0.0, -3.5], "PBEsol": [9.6, 10.3, 14.4, 0.2, -0.1, -3.4]}, "migration_volume_Å3": {"r²SCAN": 20.3, "HSE06": 23.2, "PBEsol": 21.1}, "slopes_of_the_barrier": {"meV_per_%_of_biaxial_strain": {"(0 0 1)": {"r²SCAN": -110, "HSE06": -134, "PBEsol": -118}, "(0 1 0)": {"r²SCAN": -182, "HSE06": -197, "PBEsol": -182}, "(1 0 0)": {"r²SCAN": -196, "HSE06": -206, "PBEsol": -193}}, "meV_per_%_of_strain_under_uniaxial_stress": {"[1 1 0]": {"r²SCAN": 25, "HSE06": 18, "PBEsol": 19}, "[1 -1 0]": {"r²SCAN": -83, "HSE06": -87, "PBEsol": -80}, "[1 0 -1]": {"r²SCAN": -50, "HSE06": -51, "PBEsol": -49}, "[0 1 1]": {"r²SCAN": -56, "HSE06": -56, "PBEsol": -53}, "[1 0 1]": {"r²SCAN": -47, "HSE06": -51, "PBEsol": -45}, "[0 1 -1]": {"r²SCAN": -48, "HSE06": -51, "PBEsol": -46}}}, "classical_rates_with_an_assumed_prefactor_of_1e13_per_s": {"at_400_°C": {"log10_of_hops_per_s": {"r²SCAN": -4.0, "HSE06": -1.9, "PBEsol": -2.1}, "factor_at_1_GPa_of_pressure": {"r²SCAN": 0.11, "HSE06": 0.082, "PBEsol": 0.1}, "range_of_the_methods_in_decades": 2.0}}}, "agreement_of_the_methods": "Each of the defect's volumes and slopes has 3 methods. Of the 14 that aren't close to zero, they agree on every sign, and their range is a median 11% of the largest size.", "series_in_r²SCAN": {"hydrostatic_pressure": {"volume_change_%": [-1.5, 0.0, 1.5], "pressure_GPa": [1.39, 0.0, -1.29], "lowest_form": {"mean_distance_from_Sc_to_its_8_nearest_F_Å": [2.174, 2.181, 2.189], "mean_distance_from_an_empty_site_of_Ca_to_its_neighbours_Å": [2.562, 2.591, 2.621]}, "saddle": {"mean_distance_from_Sc_to_its_5_nearest_F_Å": [1.983, 1.983, 1.984], "mean_distance_from_an_empty_site_of_Ca_to_its_neighbours_Å": [2.46, 2.483, 2.507]}, "barrier_eV": [2.431, 2.264, 2.092]}, "biaxial_strain_on_(0 0 1)_unless_another_is_named": {"strain_%": [-2.0, -1.0, 0.0, 1.0, 2.0], "stress_GPa": [-4.1, -1.99, 0.0, 1.87, 3.64], "volume_change_per_unit_strain": 1.44, "lowest_form": {"plane": ["(0 1 0)", "(0 1 0)", null, "(0 0 1)", "(0 0 1)"], "mean_distance_from_Sc_to_its_8_nearest_F_Å": [2.166, 2.174, 2.181, 2.187, 2.193], "mean_distance_from_an_empty_site_of_Ca_to_its_neighbours_Å": [2.54, 2.565, 2.591, 2.625, 2.659]}, "saddle": {"plane": ["(0 0 1)", "(0 0 1)", null, "(1 0 0)", "(1 0 0)"], "mean_distance_from_Sc_to_its_5_nearest_F_Å": [1.987, 1.985, 1.983, 1.986, 1.988], "mean_distance_from_an_empty_site_of_Ca_to_its_neighbours_Å": [2.434, 2.458, 2.483, 2.505, 2.527]}, "barrier_eV": [2.469, 2.376, 2.264, 2.088, 1.904]}, "uniaxial_stress_along_[1 1 0]_unless_another_is_named": {"strain_%": [-1.0, 0.0, 1.0], "stress_GPa": [-1.04, 0.0, 1.02], "volume_change_per_unit_strain": 0.38, "lowest_form": {"direction": ["[1 0 -1]", null, "[1 1 0]"], "mean_distance_from_Sc_to_its_8_nearest_F_Å": [2.179, 2.181, 2.181], "mean_distance_from_an_empty_site_of_Ca_to_its_neighbours_Å": [2.584, 2.591, 2.6]}, "saddle": {"direction": ["[1 1 0]", null, "[1 -1 0]"], "mean_distance_from_Sc_to_its_5_nearest_F_Å": [1.985, 1.983, 1.984], "mean_distance_from_an_empty_site_of_Ca_to_its_neighbours_Å": [2.476, 2.483, 2.489]}, "barrier_eV": [2.241, 2.264, 2.19]}}, "run_times": ["r²SCAN relaxation and search for lower states of the perfect supercell, in the DFT code (120 atoms): 142 s on 8 vCPUs (AMD EPYC).", "r²SCAN relaxation and search for lower states, in the DFT code (119 atoms): 198 s on 8 vCPUs (AMD EPYC 9755).", "r²SCAN relaxations and searches for lower states under strain of the perfect supercell, in the DFT code, 7 runs (120 atoms): 189 to 493 s each on 8 vCPUs (AMD EPYC, Intel Xeon).", "r²SCAN relaxations and searches for lower states under strain, in the DFT code (119 atoms): 1,207 s on 8 vCPUs (AMD EPYC 9755).", "r²SCAN saddle search and search for lower states, in the DFT code (119 atoms): 517 s on 8 vCPUs (AMD EPYC 9755).", "r²SCAN saddle searches and searches for lower states under strain, in the DFT code (119 atoms): 1,509 s on 8 vCPUs (AMD EPYC 9755).", "HSE06 relaxation and search for lower states of the perfect supercell, in the DFT code (120 atoms): 22 s on one H200.", "HSE06 relaxation and search for lower states, in the DFT code (119 atoms): 41 s on one H100.", "HSE06 saddle search and search for lower states, in the DFT code (119 atoms): 34 s on one H100.", "PBEsol relaxation and search for lower states of the perfect supercell, in the DFT code (120 atoms): 75 s on 8 vCPUs (AMD EPYC).", "PBEsol relaxation and search for lower states, in the DFT code (119 atoms): 129 s on 8 vCPUs (AMD EPYC 9755).", "PBEsol saddle search and search for lower states, in the DFT code (119 atoms): 132 s on 8 vCPUs (AMD EPYC 9755)."]}